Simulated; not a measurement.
{"material": "amorphous SiO₂/largely crystalline HfO₂ with an oxide layer of 75% Ti and 25% Y", "family": "dipole layers between amorphous silica and largely crystalline hafnia", "design": {"dopant": "Ti", "codopant": "Y", "share": 25}, "added_cations_1e14_per_cm2": {"Ti": 5.44, "Y": 1.81}, "method": "Learned potentials made this structure. NEP89 quenched the two films, and PET-MAD relaxed them, and then, with every mass set to 25 u, melted the middle of the stack at 5000 K, held it at 3200 K for 4.5 ps, cooled it to 1400 K in 9 ps and then to 100 K, and relaxed it. r²SCAN at 500 eV (PAW, Γ point, dipole correction) then relaxed it for up to 12 steps, towards 0.12 eV/Å. Atoms tagged 0 stayed where the potentials put them, and those tagged 2 moved as one body. The undoped stacks' and crystalline oxides' values were calculated beforehand in the DFT code, with the same PAW files. A threshold shift is the vacuum step of a blank, which is the same stack with a layer of HfO₂, less this stack's.", "check_against_measurements": "This method missed its check: for six elements, differences between mean shifts were 0.32 V off, where 0.25 was allowed and predicting no change gives 0.44. That supports a large change's direction, and not its size. The other quantities are unchecked. Measured with Ti alone, in other stacks: about +0.25 V for 1 nm of its oxide (Maeng et al., Applied Physics Letters 96, 082905, 2010). Measured with Y alone, in other stacks: −0.14 V for 0.1 nm of its oxide, and −0.22 V for 0.7 nm (Zheng et al., IEEE Transactions on Electron Devices, 2022).", "limits": "There is no silicon channel, gate metal or fixed charge, and the layer was put at the interface by hand. The potentials have no explicit long-range electrostatics. PET-MAD's energies favour large dipoles more than r²SCAN's do, so it probably exaggerates differences between layers. The slab's free faces can set its gap. The melt's height is fixed by an assumed volume for each oxide, which the added thickness mostly repeats.", "note": "This is one small glass. Its step scatters from glass to glass by 0.6 to 1.2 V, depending on the layer, so only the mean of many is a prediction. A state's shares are as the DFT code divides it among the atoms, and another division would give other shares.", "zero_of_the_shifts": "The blank only adds HfO₂ to HfO₂, which should shift nothing, yet its vacuum step lies 0.26 ± 0.05 V from that of the stack with no layer, for an unknown cause. So the zero of these shifts is unsure by about that much, and those from the blank were mostly more negative than the measured ones. This layer's mean shift is negative from the blank and positive from the stack with no layer, so the calculation doesn't show which way it moves a threshold.", "threshold_shift_of_all_cells_V": {"mean": -0.105, "standard_error": 0.063, "cells": 127, "mean_from_the_stack_with_no_layer": 0.158}, "r2SCAN": {"vacuum_step_hafnia_less_silica_eV": -1.156, "slab_gap_eV": 2.99, "highest_filled_state_shares": {"O": 0.95, "Si": 0.0, "Hf": 0.04, "Y": 0.0, "Ti": 0.0}, "lowest_empty_state_shares": {"O": 0.23, "Si": 0.01, "Hf": 0.01, "Y": 0.0, "Ti": 0.75}, "threshold_shift_V": 0.24, "largest_force_left_eV_per_angstrom": 0.09, "dopants": {"Ti": {"effective_coordination_number": 4.38, "oxygen_bond_angstrom": 1.866, "share_of_its_oxygens_on_Si": 0.33, "share_of_its_oxygens_on_Hf": 0.48}, "Y": {"effective_coordination_number": 4.85, "oxygen_bond_angstrom": 2.228, "share_of_its_oxygens_on_Si": 0.36, "share_of_its_oxygens_on_Hf": 0.45}}, "Si_O_Si_bridges": 43, "oxygens_on_one_Si": 10, "O_O_bonds": 0}, "structure_from_the_learned_potentials": {"cell_angstrom": [10.5, 10.5, 29.0], "elements": "O O O O O O O O O O Si O O Si O Si O Si Si Si O O Si O Si Si O O O O O O O O O Si Si Si Si O O O O Si Si Si Si O O O O O O Si O Si Si Si O Si Si O O O Si O O O O O O O O O Hf O O Hf O O O O Hf Hf O Hf Hf O O O O O O O Hf Hf Hf O O O Hf O O O O Hf O O O O O Hf Hf O O O O Hf O O O Hf Hf O O Hf Hf O O O Hf O Hf O O Hf Hf O Hf O Hf O O O O Y O Ti O Ti Ti O O O O O Ti O O O Ti O O Ti Y O O", "tags": "11111101011001100110110011000111111010000000110010101101010001010100000021221212222211112112111112211221111222121222221121212211222221111121221111111111111111111111111", "positions_angstrom": [[2.898, 6.087, 16.283], [1.383, 6.733, 11.252], [9.471, 10.145, 10.806], [1.41, 0.342, 9.734], [9.238, 6.776, 10.938], [10.294, 3.324, 13.428], [4.453, 9.65, 6.762], [9.582, 0.364, 13.375], [8.537, 1.467, 6.314], [1.837, 8.434, 14.777], [2.648, 5.829, 11.7], [7.376, 3.233, 5.0], [0.946, 4.693, 7.002], [3.447, 0.819, 12.22], [5.962, 10.491, 10.552], [6.876, 3.673, 8.924], [5.668, 2.308, 6.526], [7.008, 8.303, 13.652], [1.719, 1.874, 10.157], [7.638, 4.477, 6.042], [7.564, 4.725, 9.963], [6.949, 2.127, 9.433], [7.037, 1.801, 5.786], [3.736, 7.984, 8.821], [0.442, 3.661, 11.946], [10.401, 10.278, 9.502], [4.227, 7.091, 6.414], [0.634, 2.072, 6.594], [2.06, 8.692, 6.896], [2.124, 0.534, 13.165], [3.242, 6.358, 13.137], [3.806, 5.907, 10.504], [8.157, 8.69, 12.612], [9.982, 4.381, 10.862], [6.601, 6.779, 13.908], [10.15, 5.696, 7.026], [6.54, 5.601, 15.091], [1.544, 3.213, 7.332], [5.978, 0.838, 9.173], [6.539, 0.26, 5.409], [0.088, 8.867, 8.728], [5.784, 6.479, 8.391], [7.687, 3.846, 7.54], [4.573, 2.698, 7.651], [5.236, 9.307, 11.387], [4.716, 6.954, 9.599], [0.469, 8.68, 7.146], [9.09, 5.178, 5.901], [5.498, 7.873, 10.696], [5.279, 3.87, 8.566], [5.743, 9.132, 12.957], [10.352, 9.984, 6.37], [3.131, 1.836, 10.981], [9.46, 9.626, 12.339], [9.738, 0.863, 8.501], [10.465, 6.969, 12.035], [5.798, 6.813, 6.784], [9.06, 5.423, 10.047], [4.536, 1.378, 8.607], [9.944, 0.983, 6.9], [3.575, 8.362, 7.232], [5.241, 4.631, 15.057], [6.461, 5.6, 5.955], [0.618, 2.201, 11.288], [6.073, 9.755, 6.625], [4.616, 1.27, 13.217], [9.519, 5.755, 8.519], [6.605, 8.215, 6.473], [3.15, 3.108, 6.991], [6.627, 10.364, 8.041], [1.504, 2.949, 8.919], [10.481, 7.232, 6.629], [4.646, 1.437, 22.182], [10.042, 8.177, 19.409], [1.144, 8.158, 23.572], [1.141, 9.412, 21.989], [4.164, 10.384, 18.312], [6.392, 5.574, 22.471], [8.049, 2.772, 18.059], [1.146, 6.686, 22.184], [6.392, 4.199, 23.942], [8.14, 9.414, 21.989], [9.893, 5.575, 22.472], [4.645, 2.906, 23.573], [3.301, 0.139, 15.808], [1.11, 4.228, 19.792], [10.03, 1.982, 17.629], [4.526, 5.264, 18.298], [8.143, 6.689, 22.182], [8.292, 5.674, 18.474], [6.424, 2.861, 20.002], [1.146, 4.161, 21.992], [6.38, 8.072, 20.065], [6.38, 0.111, 20.112], [2.852, 6.657, 18.612], [1.079, 9.488, 19.819], [2.806, 1.523, 18.741], [2.895, 1.759, 23.999], [2.893, 4.2, 23.95], [8.407, 0.214, 18.343], [8.239, 4.073, 19.766], [9.888, 1.76, 23.999], [2.895, 7.01, 24.0], [2.898, 2.88, 20.168], [4.401, 8.349, 15.43], [6.418, 6.651, 18.502], [9.9, 5.187, 20.451], [6.393, 9.45, 23.947], [8.144, 1.442, 22.173], [4.643, 6.689, 22.18], [2.842, 0.159, 20.367], [9.891, 0.324, 22.472], [4.707, 3.927, 19.897], [6.392, 7.008, 23.998], [9.893, 7.01, 23.998], [4.649, 9.413, 21.987], [4.64, 4.162, 21.991], [2.893, 0.324, 22.472], [2.836, 8.098, 20.064], [9.876, 10.448, 20.461], [1.142, 1.437, 22.189], [4.643, 9.16, 19.935], [4.645, 8.158, 23.571], [1.0, 0.541, 18.429], [2.894, 9.451, 23.94], [8.143, 2.908, 23.568], [6.582, 1.429, 18.454], [6.359, 5.356, 20.211], [8.143, 4.166, 21.986], [6.398, 1.757, 23.996], [8.142, 8.159, 23.573], [9.892, 4.202, 23.943], [6.396, 0.322, 22.471], [4.602, 2.557, 18.11], [0.798, 1.018, 15.568], [9.706, 6.988, 17.738], [8.216, 9.295, 19.832], [6.55, 6.312, 16.528], [1.143, 2.91, 23.576], [7.219, 9.158, 15.02], [2.894, 5.572, 22.476], [9.888, 9.451, 23.944], [7.796, 8.215, 18.015], [2.904, 5.394, 20.28], [9.687, 8.741, 16.522], [3.843, 4.112, 16.533], [10.052, 2.919, 19.448], [1.839, 10.271, 14.746], [8.848, 0.941, 15.968], [3.635, 9.12, 17.033], [3.118, 7.152, 14.802], [6.292, 0.449, 16.728], [10.251, 5.956, 13.284], [0.13, 8.525, 12.504], [2.1, 8.495, 17.684], [3.723, 9.814, 11.587], [8.225, 9.702, 16.608], [4.63, 7.88, 18.165], [1.684, 3.048, 17.858], [0.988, 5.889, 18.481], [9.697, 4.852, 14.771], [9.981, 3.208, 15.927], [1.943, 4.358, 11.96], [9.903, 1.709, 14.655], [5.36, 0.047, 14.821], [7.905, 4.754, 14.764], [10.079, 5.994, 16.048]]}, "structure_after_r2SCAN": {"cell_angstrom": [10.5, 10.5, 29.0], "elements": "O O O O O O O O O O Si O O Si O Si O Si Si Si O O Si O Si Si O O O O O O O O O Si Si Si Si O O O O Si Si Si Si O O O O O O Si O Si Si Si O Si Si O O O Si O O O O O O O O O Hf O O Hf O O O O Hf Hf O Hf Hf O O O O O O O Hf Hf Hf O O O Hf O O O O Hf O O O O O Hf Hf O O O O Hf O O O Hf Hf O O Hf Hf O O O Hf O Hf O O Hf Hf O Hf O Hf O O O O Y O Ti O Ti Ti O O O O O Ti O O O Ti O O Ti Y O O", "tags": "11111101011001100110110011000111111010000000110010101101010001010100000021221212222211112112111112211221111222121222221121212211222221111121221111111111111111111111111", "positions_angstrom": [[2.8, 6.447, 16.102], [1.358, 6.653, 11.0], [9.565, 10.276, 10.841], [1.454, 0.346, 9.692], [9.186, 6.797, 10.895], [10.221, 3.448, 13.282], [4.453, 9.65, 6.762], [10.109, 0.29, 13.465], [8.537, 1.467, 6.314], [1.78, 8.691, 14.628], [2.64, 5.853, 11.583], [7.376, 3.233, 5.0], [0.946, 4.693, 7.002], [3.544, 0.909, 12.057], [6.015, 10.488, 10.524], [6.876, 3.673, 8.924], [5.668, 2.308, 6.526], [7.08, 8.489, 13.582], [1.744, 1.879, 10.119], [7.638, 4.477, 6.042], [7.547, 4.731, 9.964], [6.952, 2.129, 9.427], [7.037, 1.801, 5.786], [3.736, 7.984, 8.821], [0.471, 3.71, 11.851], [10.439, 10.294, 9.487], [4.227, 7.091, 6.414], [0.634, 2.072, 6.594], [2.06, 8.692, 6.896], [2.206, 0.712, 12.975], [3.169, 6.542, 12.968], [3.827, 5.866, 10.432], [8.34, 8.887, 12.692], [10.012, 4.399, 10.764], [6.682, 6.958, 13.725], [10.15, 5.696, 7.026], [6.507, 5.81, 14.907], [1.544, 3.213, 7.332], [5.978, 0.838, 9.173], [6.539, 0.26, 5.409], [0.088, 8.867, 8.728], [5.784, 6.479, 8.391], [7.687, 3.846, 7.54], [4.573, 2.698, 7.651], [5.252, 9.32, 11.321], [4.721, 6.948, 9.579], [0.469, 8.68, 7.146], [9.09, 5.178, 5.901], [5.491, 7.864, 10.683], [5.279, 3.87, 8.566], [5.828, 9.258, 12.849], [10.352, 9.984, 6.37], [3.197, 1.914, 10.834], [9.695, 9.685, 12.337], [9.738, 0.863, 8.501], [10.509, 6.98, 11.864], [5.798, 6.813, 6.784], [9.031, 5.434, 10.02], [4.536, 1.378, 8.607], [9.944, 0.983, 6.9], [3.575, 8.362, 7.232], [5.151, 4.934, 14.851], [6.461, 5.6, 5.955], [0.665, 2.224, 11.262], [6.073, 9.755, 6.625], [4.734, 1.394, 12.989], [9.519, 5.755, 8.519], [6.605, 8.215, 6.473], [3.15, 3.108, 6.991], [6.627, 10.364, 8.041], [1.504, 2.949, 8.919], [10.481, 7.232, 6.629], [4.569, 1.887, 21.903], [9.946, 8.586, 19.194], [1.067, 8.608, 23.293], [1.064, 9.862, 21.71], [4.027, 10.754, 18.009], [6.316, 6.024, 22.192], [7.987, 3.178, 17.81], [1.069, 7.137, 21.905], [6.315, 4.649, 23.663], [8.063, 9.864, 21.71], [9.816, 6.025, 22.193], [4.568, 3.356, 23.294], [3.171, 0.378, 15.503], [1.042, 4.637, 19.535], [9.921, 2.306, 17.48], [4.448, 5.649, 18.055], [8.066, 7.14, 21.903], [8.214, 6.102, 18.253], [6.363, 3.285, 19.747], [1.07, 4.611, 21.713], [6.304, 8.495, 19.796], [6.296, 0.538, 19.816], [2.783, 7.052, 18.381], [1.01, 9.877, 19.56], [2.741, 1.938, 18.506], [2.818, 2.209, 23.72], [2.816, 4.65, 23.671], [8.378, 0.633, 18.093], [8.172, 4.495, 19.512], [9.812, 2.21, 23.72], [2.818, 7.46, 23.721], [2.842, 3.284, 19.946], [4.336, 8.62, 15.226], [6.325, 7.048, 18.248], [9.832, 5.608, 20.173], [6.316, 9.9, 23.668], [8.067, 1.892, 21.894], [4.567, 7.139, 21.901], [2.782, 0.575, 20.096], [9.814, 0.774, 22.194], [4.644, 4.327, 19.65], [6.315, 7.458, 23.72], [9.816, 7.46, 23.719], [4.572, 9.863, 21.708], [4.564, 4.612, 21.712], [2.816, 0.774, 22.193], [2.778, 8.506, 19.836], [9.805, 10.878, 20.184], [1.066, 1.887, 21.91], [4.563, 9.572, 19.654], [4.568, 8.608, 23.292], [0.933, 0.957, 18.202], [2.817, 9.901, 23.662], [8.066, 3.358, 23.289], [6.51, 1.853, 18.185], [6.272, 5.781, 19.951], [8.066, 4.616, 21.707], [6.321, 2.207, 23.717], [8.066, 8.609, 23.294], [9.815, 4.652, 23.664], [6.319, 0.772, 22.192], [4.544, 2.928, 17.875], [0.858, 1.412, 15.46], [9.662, 7.37, 17.519], [8.154, 9.711, 19.584], [6.505, 6.587, 16.309], [1.066, 3.36, 23.297], [7.164, 9.353, 14.949], [2.817, 6.022, 22.197], [9.811, 9.901, 23.665], [7.725, 8.627, 17.757], [2.823, 5.805, 20.016], [9.691, 9.121, 16.312], [3.728, 4.466, 16.32], [9.983, 3.32, 19.226], [1.605, 10.507, 14.467], [8.774, 1.273, 15.71], [3.436, 9.492, 16.773], [3.08, 7.432, 14.597], [6.238, 0.826, 16.496], [10.338, 6.038, 13.16], [0.295, 8.52, 12.282], [1.921, 8.886, 17.51], [3.749, 9.863, 11.494], [8.192, 10.031, 16.416], [4.524, 8.263, 17.905], [1.669, 3.506, 17.66], [0.906, 6.31, 18.231], [9.619, 5.059, 14.65], [9.99, 3.513, 15.778], [1.972, 4.385, 11.94], [9.953, 1.969, 14.533], [5.3, 0.216, 14.666], [7.828, 4.886, 14.612], [9.897, 6.31, 15.846]]}, "run_times": ["melt and quench of 2 cells with the learned potential PET-MAD, 64 runs (167 atoms): 3,027 to 7,310 s each on 4 vCPUs (AMD EPYC, Intel Xeon).", "r²SCAN relaxation, 128 runs (167 atoms): 113 to 884 s each on 16 vCPUs (AMD EPYC, Intel Xeon).", "HSE06 single point, 4 runs (167 atoms): 478 to 940 s each on 16 vCPUs (AMD EPYC, Intel Xeon)."]}